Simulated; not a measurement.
{"formula": "Sr2InPuO6", "space_group": "P2_1/c", "property": "relaxed structure and formation energy", "method": {"name": "r²SCAN", "program": "dft", "known_error": "On compounds of Pa to Cm in our tests, with or without rVV10, it missed over 50 measured formation enthalpies by 0.07 to 0.08 eV per atom and 147 volumes by 2.2% on average."}, "notes": ["A learned potential took the relaxation's first steps, and DFT finished it. No distortion of lower symmetry was looked for, except any that an order of spins or orbitals brings, so the crystal may be unstable against one.", "The values with spin–orbit coupling rest on a further run, with no atom moved and the spins started along c. All the others leave it out. With Pa to Cm we haven't tested the coupling's effect on the formation energy against measurement, and it can differ much between functionals and between programs.", "The hull is built from a list of measured and predicted phases of these elements, in the same method. Most of those were relaxed by a learned potential and then loosely by DFT, which in a few left the potential's cell as it was.", "In our tests the cohesive energies of Th to Cm missed by up to 1 eV per atom.", "The density takes Pu's mass number as 244.", "A label such as O1 counts that element's sites, in the structure's order.", "Our list of phases has no other structure of this formula, so none was compared.", "A partly filled 5f shell has several states in r²SCAN, and a calculation can end in one that is up to 0.1 eV per atom above the lowest, with another gap and another ranking of the magnetic orders.", "The moments on plutonium are the spins alone, without the orbital moment, which opposes the spin and is usually as large or larger. The real moments on plutonium, and their order, may be quite different, or they may vanish.", "Plutonium has no stable isotope, so this crystal is radioactive.", "r²SCAN can choose the wrong magnetic order, or give one to a crystal that really has none."], "structure": {"cell": {"a": 5.86, "b": 5.96, "c": 10.171, "beta": 125.01}, "sites": [["Sr", "4e", 0.239, 0.0424, 0.749], ["In", "2a", 0, 0, 0], ["Pu", "2d", 0.5, 0, 0.5], ["O", "4e", 0.1636, 0.2047, 0.4549], ["O", "4e", 0.2484, 0.711, 0.4521], ["O", "4e", 0.3401, 0.029, 0.2518]], "relaxed_in": "r²SCAN", "before_relaxation": {"source": "a calculated one from the Alexandria database", "space_group": "P2_1/c", "cell": {"a": 5.904, "b": 6.018, "c": 10.259, "beta": 125.01}, "sites": [["Sr", "4e", 0.2391, 0.0426, 0.7491], ["In", "2a", 0, 0, 0], ["Pu", "2d", 0.5, 0, 0.5], ["O", "4e", 0.1641, 0.2031, 0.4544], ["O", "4e", 0.2501, 0.7116, 0.4517], ["O", "4e", 0.3425, 0.0309, 0.2533]]}}, "values": {"formation_energy_eV_per_atom": -2.867, "energy_above_hull_meV_per_atom": 1, "cohesive_energy_eV_per_atom": 5.49, "band_gap_eV": 1.2, "gap_is_direct": false, "least_direct_gap_eV": 1.25, "density_g_per_cm3": 7.19, "volume_Å3_per_atom": 14.55, "magnetic_order": "ferromagnetic", "kind_of_order_is_decided_in_this_method": true, "net_moment_μB_per_formula_unit": 3.0, "formation_energy_with_spin_orbit_eV_per_atom": -2.903, "band_gap_with_spin_orbit_eV": 1.18, "dimensions_of_bonding": 3, "is_polar": false, "nearest_neighbours_Å": {"Pu–O": 2.13, "In–O": 2.17, "Sr–O": 2.51}, "neighbours": {"Sr": "8 O at 2.51 to 2.97 Å [2 more O at 3.42 to 3.45 Å]", "In": "6 O (2 at 2.17 and 4 at 2.18 Å) [InO₆ octahedron]", "Pu": "6 O (4 at 2.13 and 2 at 2.14 Å) [PuO₆ octahedron]", "O1": "1 Pu at 2.13 Å, 1 In at 2.18 Å and 3 Sr (1 at 2.53, 1 at 2.81 and 1 at 2.93 Å)", "O2": "1 Pu at 2.13 Å, 1 In at 2.18 Å and 3 Sr (1 at 2.53, 1 at 2.79 and 1 at 2.97 Å)", "O3": "1 Pu at 2.14 Å, 1 In at 2.17 Å and 2 Sr at 2.51 and 2.62 Å"}, "shortest_distances_of_other_pairs_Å": {"Sr–In": 3.43, "Sr–Pu": 3.44}, "lowest_mixture_of_other_formulas": [{"formula": "Sr2Pu2O7", "space_group": "P-1", "share_of_atoms": 0.367, "formation_energy_eV_per_atom": -3.243, "structure_is_by_analogy": true}, {"formula": "SrIn2O4", "space_group": "Pnma", "share_of_atoms": 0.35, "formation_energy_eV_per_atom": -2.242, "structure_is_from": "the Materials Project"}, {"formula": "Sr3PuO6", "space_group": "R-3", "share_of_atoms": 0.167, "formation_energy_eV_per_atom": -3.073, "structure_is_from": "Alexandria"}, {"formula": "Sr2PuO4", "space_group": "Pbam", "share_of_atoms": 0.117, "formation_energy_eV_per_atom": -3.273, "structure_is_by_analogy": true}], "energy_above_that_mixture_meV_per_atom": 1}, "notes_on_the_results": {"notes": ["Through its 8 O, Sr shares faces with 1 In and 1 Pu, edges with 4 Sr, 2 In and 2 Pu, and corners with 6 Sr, 1 In and 1 Pu. Through its 6 O, In shares faces with 2 Sr, edges with 4 Sr, and corners with 2 Sr and 6 Pu. Through its 6 O, Pu shares faces with 2 Sr, edges with 4 Sr, and corners with 2 Sr and 6 In.", "The formation energy is relative to fcc Sr (ferromagnetic in r²SCAN, unlike the real metal; the moments lower that metal by about 8 meV per Sr atom), tetragonal In, distorted δ-Pu (not its usual form, antiferromagnetic in r²SCAN, unlike the real metal) and O₂ molecules.", "The band gap is indirect, from the zone-boundary point k = (0.5, 0, 0) to the zone-boundary point k = (0, 0.5, 0.5). Both edges of the gap belong to the majority spin. The least direct gap within one spin lies at the zone-boundary point k = (0.5, 0, 0). r²SCAN puts the filled 5f levels of plutonium too high and the empty ones too low, so the real gap may be much wider than r²SCAN's, as it was by 1.5 to 2 eV in our tests of three dioxides. Here k is in the reciprocal axes of the conventional cell."]}, "run_times": {"relaxation_and_ground_state": ["The learned potential PET-OMat, first guess at the structure, which DFT may not use (20 atoms): 9 s on 4 vCPUs (AMD EPYC).", "r²SCAN single point, 7 runs (20 atoms): from 25 s (24 k-points, light settings) to 8.8 min (36 k-points, spin-polarised) on 4 vCPUs (Intel Xeon), summing to 18 min.", "r²SCAN single point, 17 runs (spin-polarised): from 22 s (40 atoms, 12 k-points, light settings) to 7.3 min (20 atoms, 160 k-points) on 16 vCPUs, summing to 33 min.", "r²SCAN single point (40 atoms, 80 k-points, spin-polarised): 9.9 min on 32 vCPUs (Intel Xeon).", "r²SCAN relaxation, with its SCF unconverged (20 atoms, 36 k-points, spin-polarised): 84 s on 16 vCPUs (Intel Xeon).", "r²SCAN relaxation (20 atoms, 36 k-points, spin-polarised, 7 steps): 5.8 min on 16 vCPUs (Intel Xeon).", "r²SCAN single point with band energies, 3 runs (20 atoms, spin-polarised): from 45 s (24 k-points, bands at 16 k-points) to 3.7 min (160 k-points, bands at 97 k-points) on 16 vCPUs (AMD EPYC), summing to 6.8 min.", "r²SCAN+SOC single point with band energies (20 atoms, 24 k-points, bands at 16 k-points): 4.1 min on 16 vCPUs (Intel Xeon).", "Together these used 20 vCPU-hours."]}}